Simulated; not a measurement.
{"material": "amorphous SiO₂/largely crystalline HfO₂ with an oxide layer of 75% Tb and 25% Sc", "family": "dipole layers between amorphous silica and largely crystalline hafnia", "design": {"dopant": "Sc", "codopant": "Tb", "share": 75}, "added_cations_1e14_per_cm2": {"Sc": 1.81, "Tb": 5.44}, "method": "Learned potentials made this structure. NEP89 quenched the two films, and PET-MAD relaxed them, and then, with every mass set to 25 u, melted the middle of the stack at 5000 K, held it at 3200 K for 4.5 ps, cooled it to 1400 K in 9 ps and then to 100 K, and relaxed it. r²SCAN in our DFT code at 500 eV (PAW, Γ point, dipole correction) then relaxed it for up to 12 steps, towards 0.12 eV/Å. Atoms tagged 0 stayed where the potentials put them, and those tagged 2 moved as one body. The undoped stacks' and crystalline oxides' values were calculated beforehand in our DFT code, with the same PAW files. A threshold shift is the vacuum step of a blank, which is the same stack with a layer of HfO₂, less this stack's. The learned potential is poor for open 4f shells, so it melted Y in place of Tb, and only the DFT relaxation tells the two apart. There Tb is trivalent, with its 4f electrons held in the core, so their levels are left out of the gap.", "check_against_measurements": "This method missed its check: for six elements, differences between mean shifts were 0.32 V off, where 0.25 was allowed and predicting no change gives 0.44. That supports a large change's direction, and not its size. The other quantities are unchecked. Measured with Sc alone, in other stacks: −0.05 V for a whole film of its oxide, with fixed charge taken out (Adachi et al., ECS Transactions 11(4), 157, 2007). No measured shift was compared for Tb.", "limits": "There is no silicon channel, gate metal or fixed charge, and the layer was put at the interface by hand. The potentials have no explicit long-range electrostatics. PET-MAD's energies favour large dipoles more than r²SCAN's do, so it probably exaggerates differences between layers. The slab's free faces can set its gap. The melt's height is fixed by an assumed volume for each oxide, which the added thickness mostly repeats.", "note": "This is one small glass. Its step scatters from glass to glass by 0.6 to 1.2 V, depending on the layer, so only the mean of many is a prediction. A state's shares are as our DFT code divides it among the atoms, and another division would give other shares.", "caution": "Some of these results are doubtful; see the notes after them.", "zero_of_the_shifts": "The blank only adds HfO₂ to HfO₂, which should shift nothing, yet its vacuum step lies 0.26 ± 0.05 V from that of the stack with no layer, for an unknown cause. So the zero of these shifts is unsure by about that much, and those from the blank were mostly more negative than the measured ones. This layer's mean shift is negative from the blank and positive from the stack with no layer, so the calculation doesn't show which way it moves a threshold.", "threshold_shift_of_all_cells_V": {"mean": -0.254, "standard_error": 0.078, "cells": 127, "mean_from_the_stack_with_no_layer": 0.014}, "r2SCAN": {"vacuum_step_hafnia_less_silica_eV": -1.201, "slab_gap_eV": 4.353, "highest_filled_state_shares": {"O": 0.96, "Si": 0.02, "Hf": 0.0, "Tb": 0.01, "Sc": 0.01}, "lowest_empty_state_shares": {"O": 0.4, "Si": 0.0, "Hf": 0.59, "Tb": 0.0, "Sc": 0.0}, "threshold_shift_V": -0.384, "largest_force_left_eV_per_angstrom": 0.093, "dopants": {"Sc": {"effective_coordination_number": 5.51, "oxygen_bond_angstrom": 2.107, "share_of_its_oxygens_on_Si": 0.25, "share_of_its_oxygens_on_Hf": 0.75}, "Tb": {"effective_coordination_number": 5.17, "oxygen_bond_angstrom": 2.262, "share_of_its_oxygens_on_Si": 0.5, "share_of_its_oxygens_on_Hf": 0.5}}, "Si_O_Si_bridges": 43, "oxygens_on_one_Si": 10, "O_O_bonds": 0}, "structure_from_the_learned_potentials": {"cell_angstrom": [10.5, 10.5, 29.0], "elements": "O O Si O O O O Si O O O Si O O O Si O Si Si O O O O O O O Si O Si Si O O O Si O O Si O Si O Si O O O O Si O O Si O Si O O O O Si O O Si O O Si Si O O Si Si O Si Si O O O Hf O Hf O Hf Hf Hf Hf Hf O O O O O Hf O O O O O O O Hf O Hf O Hf O Hf O O Hf O Hf O Hf O O O Hf O O O O Hf O O O O O Hf O Hf Hf O O O Hf O Hf O O O O Hf O Hf O O O O O O O Tb O Tb O O Tb Tb O Tb O O O O Tb O Sc Sc", "tags": "01110110011110011111010011011001010100000110011000001100011110110000110111122212122222121112121122212221112212111122212212121121121111112222212111111111111111111111", "positions_angstrom": [[8.967, 6.445, 8.304], [0.169, 3.198, 16.177], [0.703, 2.024, 11.011], [4.784, 6.685, 10.017], [9.405, 0.626, 8.19], [9.939, 4.247, 12.97], [9.199, 4.996, 10.435], [9.169, 3.607, 6.435], [5.308, 5.463, 5.476], [2.528, 6.653, 11.808], [8.749, 10.335, 10.754], [7.542, 9.339, 11.143], [4.274, 8.512, 11.887], [7.286, 8.563, 8.067], [1.901, 3.538, 7.716], [1.616, 0.428, 13.476], [0.618, 0.631, 10.14], [2.018, 4.277, 9.13], [9.826, 10.331, 9.535], [2.874, 9.461, 9.843], [4.008, 9.13, 7.556], [3.607, 4.659, 9.247], [6.119, 5.39, 7.908], [0.86, 5.498, 8.977], [6.209, 10.092, 10.686], [5.526, 2.917, 13.697], [3.455, 10.267, 8.552], [7.531, 3.816, 12.103], [3.178, 9.648, 11.429], [6.698, 5.622, 6.357], [3.082, 10.198, 5.394], [1.866, 9.718, 12.353], [2.336, 0.606, 7.728], [7.246, 10.43, 13.781], [7.866, 4.524, 6.01], [1.266, 1.727, 12.528], [9.377, 0.523, 6.563], [7.292, 7.122, 6.001], [1.704, 3.716, 6.114], [3.676, 7.601, 5.261], [1.979, 0.696, 6.133], [2.105, 9.541, 18.019], [4.92, 6.205, 12.761], [3.804, 6.419, 7.44], [4.608, 0.813, 9.074], [1.947, 6.801, 13.372], [5.834, 2.234, 11.056], [8.884, 2.026, 6.11], [8.414, 7.812, 8.978], [9.402, 3.874, 8.02], [4.685, 5.792, 8.632], [0.396, 0.261, 5.985], [1.62, 3.19, 10.295], [2.222, 5.346, 14.119], [2.661, 4.949, 5.551], [9.754, 5.168, 8.925], [0.123, 4.007, 5.752], [9.671, 2.536, 11.058], [6.552, 2.603, 12.478], [0.362, 7.051, 13.591], [7.753, 7.87, 10.47], [7.172, 8.71, 6.433], [9.098, 3.938, 11.671], [3.956, 0.563, 11.593], [8.358, 9.813, 6.064], [4.127, 9.036, 5.94], [3.829, 6.07, 5.858], [2.122, 2.226, 5.557], [4.15, 6.892, 11.533], [5.194, 0.848, 10.583], [5.762, 9.239, 5.767], [9.794, 8.751, 9.08], [0.482, 8.296, 16.272], [7.454, 3.182, 18.185], [0.443, 10.42, 14.504], [3.894, 9.469, 22.205], [0.393, 5.588, 23.684], [2.142, 1.632, 23.308], [4.174, 8.672, 18.234], [7.39, 4.225, 22.215], [5.768, 5.894, 19.547], [2.143, 6.884, 23.313], [9.133, 5.635, 21.733], [7.395, 8.033, 23.739], [9.13, 0.384, 21.721], [0.392, 8.03, 23.735], [2.062, 1.941, 17.955], [0.392, 4.222, 22.21], [7.403, 1.819, 19.739], [0.535, 6.956, 19.392], [2.064, 4.576, 18.04], [5.645, 8.354, 21.924], [6.31, 4.895, 17.828], [2.141, 5.634, 21.729], [8.882, 7.29, 17.996], [0.136, 8.549, 18.212], [7.39, 2.78, 23.737], [7.392, 9.471, 22.205], [9.139, 3.108, 21.921], [9.075, 5.884, 19.594], [9.141, 8.354, 21.921], [0.391, 9.47, 22.206], [7.387, 0.338, 23.679], [0.374, 4.495, 20.068], [7.153, 6.331, 16.419], [0.344, 9.718, 20.02], [9.138, 1.634, 23.307], [5.64, 3.108, 21.923], [2.094, 0.563, 19.558], [5.644, 5.636, 21.731], [5.53, 2.23, 18.05], [4.003, 8.787, 16.27], [0.378, 3.26, 18.276], [2.86, 0.464, 14.523], [3.894, 0.335, 23.678], [2.144, 3.105, 21.918], [0.392, 2.778, 23.73], [9.153, 0.668, 19.649], [5.639, 0.385, 21.719], [3.893, 8.029, 23.735], [9.119, 9.908, 18.006], [2.142, 8.355, 21.921], [7.374, 4.491, 20.074], [5.644, 6.884, 23.317], [4.049, 3.299, 16.168], [3.658, 3.17, 18.176], [5.64, 1.63, 23.308], [7.432, 9.826, 20.126], [3.988, 4.486, 19.903], [0.384, 0.337, 23.678], [5.61, 0.795, 19.65], [8.806, 6.063, 15.354], [2.157, 5.747, 19.654], [9.117, 4.529, 18.106], [3.702, 6.989, 19.306], [0.419, 1.768, 19.828], [7.389, 5.588, 23.695], [9.141, 6.885, 23.317], [3.889, 2.777, 23.737], [3.892, 4.221, 22.212], [2.139, 0.382, 21.725], [5.527, 6.058, 15.348], [3.892, 5.587, 23.687], [5.844, 7.389, 18.031], [3.906, 9.748, 20.026], [2.807, 7.899, 14.228], [5.765, 10.334, 14.384], [5.436, 1.671, 15.713], [7.516, 9.114, 12.778], [5.116, 8.099, 14.452], [7.158, 8.14, 15.681], [8.386, 10.319, 14.881], [9.359, 8.225, 14.768], [4.296, 4.64, 14.361], [7.441, 1.314, 12.959], [0.085, 4.922, 14.787], [7.434, 2.441, 16.204], [5.728, 10.02, 18.11], [7.387, 7.043, 19.982], [9.239, 1.979, 18.028], [9.413, 1.422, 15.912], [3.78, 1.754, 19.769], [2.181, 9.329, 15.631], [7.397, 8.647, 18.528]]}, "structure_after_r2SCAN": {"cell_angstrom": [10.5, 10.5, 29.0], "elements": "O O Si O O O O Si O O O Si O O O Si O Si Si O O O O O O O Si O Si Si O O O Si O O Si O Si O Si O O O O Si O O Si O Si O O O O Si O O Si O O Si Si O O Si Si O Si Si O O O Hf O Hf O Hf Hf Hf Hf Hf O O O O O Hf O O O O O O O Hf O Hf O Hf O Hf O O Hf O Hf O Hf O O O Hf O O O O Hf O O O O O Hf O Hf Hf O O O Hf O Hf O O O O Hf O Hf O O O O O O O Tb O Tb O O Tb Tb O Tb O O O O Tb O Sc Sc", "tags": "01110110011110011111010011011001010100000110011000001100011110110000110111122212122222121112121122212221112212111122212212121121121111112222212111111111111111111111", "positions_angstrom": [[8.967, 6.445, 8.304], [0.358, 3.219, 16.009], [0.709, 2.03, 10.961], [4.827, 6.76, 9.935], [9.405, 0.626, 8.19], [10.022, 4.177, 12.934], [9.229, 5.014, 10.442], [9.169, 3.607, 6.435], [5.308, 5.463, 5.476], [2.571, 6.738, 11.66], [8.801, 10.308, 10.761], [7.57, 9.331, 11.109], [4.348, 8.555, 11.838], [7.286, 8.563, 8.067], [1.901, 3.538, 7.716], [1.684, 0.488, 13.427], [0.646, 0.626, 10.109], [2.018, 4.292, 9.124], [9.851, 10.322, 9.519], [2.888, 9.48, 9.85], [4.008, 9.13, 7.556], [3.605, 4.686, 9.27], [6.119, 5.39, 7.908], [0.86, 5.498, 8.977], [6.259, 10.097, 10.62], [5.561, 2.897, 13.569], [3.455, 10.267, 8.552], [7.583, 3.846, 12.092], [3.242, 9.694, 11.417], [6.698, 5.622, 6.357], [3.082, 10.198, 5.394], [1.928, 9.767, 12.325], [2.336, 0.606, 7.728], [7.302, 10.444, 13.697], [7.866, 4.524, 6.01], [1.282, 1.754, 12.472], [9.377, 0.523, 6.563], [7.292, 7.122, 6.001], [1.704, 3.716, 6.114], [3.676, 7.601, 5.261], [1.979, 0.696, 6.133], [2.266, 9.592, 17.801], [4.967, 6.219, 12.618], [3.804, 6.419, 7.44], [4.608, 0.813, 9.074], [2.001, 6.852, 13.228], [5.94, 2.248, 10.943], [8.884, 2.026, 6.11], [8.414, 7.812, 8.978], [9.402, 3.874, 8.02], [4.685, 5.792, 8.632], [0.396, 0.261, 5.985], [1.634, 3.198, 10.278], [2.274, 5.386, 13.941], [2.661, 4.949, 5.551], [9.754, 5.168, 8.925], [0.123, 4.007, 5.752], [9.672, 2.53, 10.99], [6.618, 2.603, 12.385], [0.423, 7.109, 13.417], [7.765, 7.852, 10.465], [7.172, 8.71, 6.433], [9.143, 3.93, 11.647], [4.039, 0.598, 11.587], [8.358, 9.813, 6.064], [4.127, 9.036, 5.94], [3.829, 6.07, 5.858], [2.122, 2.226, 5.557], [4.191, 6.949, 11.433], [5.255, 0.859, 10.545], [5.762, 9.239, 5.767], [9.8, 8.746, 9.056], [0.667, 8.243, 16.095], [7.624, 3.237, 18.005], [0.521, 10.463, 14.451], [4.077, 9.517, 21.974], [0.576, 5.636, 23.454], [2.324, 1.681, 23.077], [4.344, 8.714, 18.028], [7.573, 4.273, 21.984], [5.931, 5.956, 19.345], [2.326, 6.933, 23.082], [9.316, 5.684, 21.502], [7.578, 8.081, 23.508], [9.313, 0.433, 21.49], [0.575, 8.079, 23.504], [2.246, 1.99, 17.763], [0.575, 4.27, 21.979], [7.576, 1.86, 19.54], [0.71, 7.007, 19.188], [2.237, 4.636, 17.83], [5.828, 8.403, 21.693], [6.441, 4.937, 17.639], [2.324, 5.682, 21.498], [9.077, 7.359, 17.788], [0.302, 8.592, 18.011], [7.573, 2.828, 23.506], [7.575, 9.519, 21.974], [9.322, 3.157, 21.69], [9.252, 5.942, 19.365], [9.324, 8.403, 21.69], [0.574, 9.518, 21.975], [7.57, 0.386, 23.448], [0.548, 4.541, 19.846], [7.229, 6.344, 16.223], [0.511, 9.762, 19.8], [9.321, 1.683, 23.076], [5.824, 3.157, 21.692], [2.269, 0.612, 19.342], [5.827, 5.685, 21.5], [5.701, 2.296, 17.883], [4.141, 8.788, 16.084], [0.562, 3.3, 18.081], [2.945, 0.537, 14.441], [4.077, 0.383, 23.447], [2.327, 3.154, 21.687], [0.576, 2.826, 23.499], [9.323, 0.706, 19.424], [5.822, 0.434, 21.488], [4.076, 8.078, 23.504], [9.318, 9.985, 17.735], [2.326, 8.404, 21.69], [7.557, 4.54, 19.847], [5.827, 6.932, 23.086], [4.189, 3.363, 16.022], [3.825, 3.235, 18.014], [5.823, 1.679, 23.077], [7.614, 9.86, 19.869], [4.156, 4.544, 19.709], [0.567, 0.386, 23.446], [5.783, 0.837, 19.429], [8.875, 6.122, 15.155], [2.325, 5.809, 19.44], [9.29, 4.599, 17.869], [3.862, 7.043, 19.105], [0.594, 1.807, 19.621], [7.572, 5.636, 23.464], [9.324, 6.934, 23.086], [4.072, 2.826, 23.506], [4.075, 4.27, 21.981], [2.322, 0.431, 21.494], [5.631, 6.077, 15.147], [4.075, 5.636, 23.456], [5.987, 7.434, 17.837], [4.09, 9.797, 19.804], [2.894, 7.914, 14.086], [5.819, 10.364, 14.274], [5.56, 1.705, 15.594], [7.521, 9.098, 12.733], [5.219, 8.116, 14.257], [7.256, 8.19, 15.6], [8.45, 10.349, 14.776], [9.462, 8.275, 14.662], [4.345, 4.653, 14.197], [7.511, 1.317, 12.86], [0.184, 4.982, 14.709], [7.581, 2.512, 16.022], [5.879, 10.09, 17.854], [7.563, 7.091, 19.737], [9.399, 2.055, 17.853], [9.556, 1.457, 15.744], [3.952, 1.8, 19.579], [2.315, 9.345, 15.504], [7.563, 8.705, 18.24]]}, "notes_on_the_results": {"known_limit": "Where our DFT code holds a lanthanide's 4f shell in the core, it uses pslibrary's PAW files with an added f projector. That projector was set by agreement with VASP, so a repeat in VASP isn't wholly independent. "}, "run_times": ["melt and quench of 2 cells with the learned potential PET-MAD, 64 runs (164 atoms): 1,965 to 4,419 s each on 4 vCPUs (AMD EPYC, Intel Xeon).", "r²SCAN relaxation in our DFT code, 128 runs (164 atoms): 109 to 863 s each on 16 vCPUs (AMD EPYC, Intel Xeon).", "HSE06 single point in our DFT code, 4 runs (164 atoms): 542 to 845 s each on 16 vCPUs (AMD EPYC, Intel Xeon)."]}